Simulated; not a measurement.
{"formula": "LaNi6In6", "space_group": "Immm", "property": "magnetic ground state among collinear orders", "method": {"name": "r²SCAN", "program": "dft", "known_error": "On metals of V to Ni other than oxides and halides in our tests, it told rightly whether a magnet has a net moment or is an antiferromagnet in 82 of 96, made strong magnets' net moments 14% too large on average, and gave moments to 13 of 22 that have no magnetic order. Its competing phases and elements may have used any of our builds. Put on one zero, their energies agreed within 0.13 meV per atom in nine of ten, but about one magnetic run in fifty ended in another state."}, "notes": ["The moments are spins alone, and a site's is that within a sphere whose radius is about 0.4 of its atom's shortest bond.", "A label such as Ni1 counts that element's sites, in the structure's order.", "Plain r²SCAN's moments in the antiferromagnetic metals that we tested were about right where the measured ones are large, but 1 to 2 μB too high where those are about 2 μB or less. Plain r²SCAN also gives moments, small or large, to many metals that have no magnetic order."], "caution": "Some of these results are doubtful; see the notes after them.", "values": {"magnetic_order": "antiferromagnetic", "kind_of_order_is_decided_in_this_method": false, "net_moment_μB_per_formula_unit": 0.0, "site_moments_μB": {"Ni1": [0.2, -0.2], "Ni2": [0.14, -0.14]}, "list_of_orders": [{"order": "the ground state's order (spins opposed in all of the Ni1–Ni1 pairs at 4.28 Å)", "energy_meV_per_magnetic_atom": -1.1}, {"order": "no moments", "energy_meV_per_magnetic_atom": 0}]}, "structure": {"cell": {"a": 5.287, "b": 8.997, "c": 9.224}, "sites": [["La", "2a", 0, 0, 0], ["Ni", "4h", 0, 0.2627, 0.5], ["Ni", "8k", 0.25, 0.25, 0.25], ["In", "4g", 0, 0.336, 0], ["In", "4i", 0, 0, 0.3448], ["In", "4j", 0.5, 0, 0.1862]], "relaxed_in": "r²SCAN", "starting_structure": "a calculated one from the Alexandria database"}, "ground_state": {"method": "r²SCAN", "program": "dft", "energy_above_hull_meV_per_atom": 79}, "notes_on_the_results": {"notes": ["By their coarse meshes of k-points, the list's energies can be several meV off.", "The magnetic order is undecided, since the lowest states are too close to rank with confidence. One of them has a net moment of 0.8 μB per formula unit, and the values are for another. Spins are parallel out to 2.66 Å, and opposed in all of the Ni1–Ni1 pairs at 4.27 Å and in all of the Ni2–Ni2 pairs at 4.50 Å. The spins form alternating (010) layers, 4.5 Å apart. Only some starts reach its moments, and DFT often gives such a metal moments that the real one lacks, so this one's may not be real.", "This is the lowest state found from ten collinear starts. The list's distances and energies, per Ni, are from rougher runs with fewer k-points, on the structure relaxed from parallel spins. With the two compared states relaxed and with the full k-points, this state lies 0.9 meV per Ni below the state without moments."]}}